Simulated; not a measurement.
{"formula": "Co4GeAs3", "space_group": "Pm", "property": "Bader charges", "method": {"name": "r²SCAN, with Bader's analysis of the density", "program": "our DFT code", "known_error": "In our tests on over 100 crystals, our DFT code's and VASP's mean charges of an element differed by 0.01 e in the median, and by about 0.3 e at most, in perchlorates, where our DFT code's match a calculation with all the electrons."}, "notes": ["Sites are numbered by element in the order of the structure's list, and are given only where an element's atoms differ by 0.05 e or more.", "A Bader charge is not an oxidation state: in a salt it's usually smaller, and in an alloy it also counts how the atoms share the space.", "Our own script averages the atoms' charges, and gives any maximum of the density on a bond between two like atoms of a non-metal or metalloid to those atoms.", "Electrons between the atoms, as in an electride, count as an atom's unless the density has a maximum there.", "The remaining notes are on the crystal's structure and ground state.", "r²SCAN puts the magnetic metals Cr, Fe and Co too low in energy beside many of their compounds, so one that has been made can seem unstable, most of all where that element is among its competing phases."], "caution": "The crystal's structure or ground state is in some doubt; see the notes after the results.", "values": {"mean_charges_e": {"Co": 0.09, "Ge": 0.17, "As": -0.18}, "charges_of_unlike_sites_e": {"Co1": 0.12, "Co2": 0.13, "Co3": 0.04, "Co4": 0.09, "As1": -0.15, "As2": -0.22, "As3": -0.17}, "mean_basin_volumes_Å3": {"Co": 10.8, "Ge": 14.2, "As": 15.6}}, "structure": {"cell": {"a": 5.215, "b": 3.434, "c": 5.81, "beta": 90.13}, "sites": [["Co", "1a", 0, 0, 0], ["Co", "1a", 0.4971, 0, 0.9016], ["Co", "1b", 0.0017, 0.5, 0.3946], ["Co", "1b", 0.4956, 0.5, 0.4955], ["Ge", "1a", 0.7999, 0, 0.6106], ["As", "1a", 0.2993, 0, 0.2854], ["As", "1b", 0.1911, 0.5, 0.7791], ["As", "1b", 0.6999, 0.5, 0.1109]], "relaxed_in": "r²SCAN", "starting_structure": "a guess, made by putting other elements into another crystal's structure, and relaxing or resizing it with learned potentials"}, "ground_state": {"method": "r²SCAN", "program": "our DFT code", "energy_above_hull_meV_per_atom": 3, "magnetic_order": "ferromagnetic", "kind_of_order_is_decided_in_this_method": false}, "notes_on_the_results": {"notes": ["The remaining notes are on the crystal's structure and ground state.", "The magnetic order is undecided, since the lowest states are too close to rank with confidence. DFT often gives a metal weak moments that the real one lacks, so this one's may not be real."]}, "run_times": {"this_property": ["Our DFT code, r²SCAN single point with Bader charges (8 atoms, 840 k-points, spin-polarised): 2.9 min on 16 vCPUs (AMD EPYC)."]}}